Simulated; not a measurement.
{"formula": "GaN", "space_group": "P6_3mc", "property": "the optical frequencies, with the atoms that move in each", "method": {"name": "lattice dynamics at Γ, starting from the crystal as relaxed in optB88-vdW", "program": "VASP 6.6.1", "run_in": "optB88-vdW", "as_run": ["VASP calculated the vibrations at Γ from displacements in optB88-vdW, for the relaxed crystal."], "in_general": "The harmonic frequencies at the zone centre of the primitive cell are calculated in the ground state's own method and magnetic order, for a metal or an insulator. They leave out the longitudinal shift, anharmonicity and the rest of the zone, so they can't show that a crystal is stable. Against 15 or more crystals' measurements, r²SCAN's and HSE06's highest frequency was typically 2 or 3% off, more if soft. Our DFT code gives the force constants, or VASP the forces on displaced atoms, from which our own scripts take them. The scripts impose the crystal's symmetry and the acoustic sum rule, and find the modes."}, "notes": ["VASP calculated the vibrations at Γ from displacements in optB88-vdW, for the relaxed crystal."], "values": {"lowest_optical_vibration_at_Γ_in_cm⁻¹": 136, "highest_vibration_at_Γ_without_the_longitudinal_shift_in_cm⁻¹": 661}, "structure": {"cell": {"a": 3.214, "c": 5.242}, "sites": [["Ga", "2b", "1/3", "2/3", 0], ["N", "2b", "1/3", "2/3", 0.3763]], "relaxed_in": "optB88-vdW", "starting_structure": "a calculated one from the Materials Project"}, "notes_on_the_results": {"notes": ["Optical vibrations at Γ in cm⁻¹, each with the element that has the largest share of its kinetic energy: 136 (×2, 88% Ga), 324 (100% Ga), 509 (83% N), 530 (×2, 83% N), 537 (×2, 88% N), 661 (100% N). In a polar crystal these are the transverse frequencies.", "Each element's frequency in cm⁻¹, if one of its atoms moved in every primitive cell, all in step, with the other atoms held, as a root mean square over sites and directions: Ga 239 and N 522. That leaves out the forces between an atom and its own copies, the nearest 3.2 Å away, so an atom that moved alone could be far faster. The root mean square of all the frequencies at Γ, with the three acoustic ones as zero, is 406 cm⁻¹."]}, "run_times": {"this_calculation": ["VASP, optB88-vdW forces in one displaced cell for Γ phonons, 4 runs (4 atoms, 405 k-points): 32 to 43 s each on 16 vCPUs (AMD EPYC), summing to 2.7 min."]}}